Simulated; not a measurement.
{"fragment": "CCHCHCO", "formula": "C4H2O", "face": "Ru(10-11)", "about": "Part of a network of reactions for the thermal atomic layer deposition of Ru on itself. The slab was cut from the crystal at rev-vdW-DF2's lattice (a = 2.711, c = 4.276 Å), and is 6.5 Å thick, with its lowest 50% of atoms held. In rev-vdW-DF2 its surface energy is 10% above that of the lowest face that was tried, (0001). In rev-vdW-DF2's tests of this slab with Cl, CO and an adatom, a finer k-mesh than the energies' moved an energy of adsorption by up to 0.02 eV (1.0%), a wider cell (where the site was the same) by 0.008 eV (0.4%), and more held layers by 0.09 eV (4.8%), where the percentages are of those energies' mean size.", "method": "Plane-wave PAW DFT. rev-vdW-DF2 made the structures and vibrations, from starts that learned potentials proposed, and r²SCAN+rVV10, optB88-vdW and RPBE are single points on those structures. optB88-vdW is close kin to rev-vdW-DF2, so their agreement shows little, and RPBE has no dispersion, so it binds large fragments too weakly. A star marks what is adsorbed. Each fragment is alone in its cell on a clean face, where a film that grows is crowded and rough. Energies are electronic, with no zero-point energy unless they say so. The slab is Ru56, with its lowest 28 atoms held, in a cell of 0.93 nm² by 22.5 Å, with a dipole correction. Its k-mesh is 2×2 shifted for structures and 3×3 for energies, which are extrapolated from a Gaussian smearing of 0.2 eV. Each energy had a search for lower electronic states. rev-vdW-DF2's also tested for a magnet, and the other methods have spin only where it found one. Free molecules and solids were relaxed in rev-vdW-DF2 too, in cells and meshes of their own, and each method has one cutoff for them and the slab. Atoms count as bonded within 1.22 times the sum of their covalent radii plus 0.1 Å, and hollows of different stacking aren't told apart. Wavenumbers are with the slab held still, so by the reduced mass the stretch of a bond to one of its atoms is too low, by up to about half where that atom is much the lighter.", "search": "The learned potential PET-MAD relaxed 112 starts, which were made by docking it at random sites. It then tried 96 changes to the lowest. Another learned potential relaxed 144 more starts. DFT relaxed 5 of the proposed structures.", "known_errors": ["Against 9 binding energies of H, O and small molecules on Ru, Rh and Ir, derived from measurements, the mean absolute error was 0.33 eV (29% of the mean size) in rev-vdW-DF2, 0.49 (43%) in r²SCAN+rVV10, 0.33 (29%) in optB88-vdW and 0.29 (25%) in RPBE. In rev-vdW-DF2, all of them were too strong. RPBE's error is mostly that of NH₃ and two alkanes, which it binds too weakly or not at all. In rev-vdW-DF2, 7 differences between them of over 0.2 eV (0.61 on average) were 25% off, and 100% had the right sign. So rev-vdW-DF2 missed our pass mark (0.2 eV and 25%, with differences under 50% off and 85% right in sign). Trends between faces are barely tested. No measured case had a halogen, a precursor or a large ligand, or was on Mo or a compound.", "A random 75 early fragments were searched again, about three times as hard and from another seed. In rev-vdW-DF2 that found a state over 0.1 eV lower (3% of a mean formation energy) in 6 of them, by at most 0.8 eV. The larger ones among them had had about 50 to 65 starts on PET-MAD, where later ones have 112."], "first_starts_that_became_something_else_on_PET-MAD": {"CHCCHCO*": 2, "CCCHCO* + H*": 1, "CCHCCO* + H*": 1, "cyclo[CCCHCH]* + O*": 1}, "formation_energy_eV": {"reaction": "4 CH4(g) + H2O(g) → CCHCHCO* + 8 H2(g)", "rev-vdW-DF2": 3.12, "r²SCAN+rVV10": 3.49, "optB88-vdW": 3.25, "RPBE": 4.96, "range": "1.84 eV, 50% of their mean size (0.37 eV without RPBE)", "signs": "agree"}, "in_rev-vdW-DF2": {"bonded": "C to 4 Ru; C to 1 Ru (×2); C to 2 Ru; O to 2 Ru", "bonds_to_the_slab_Å": {"C1–Ru(s)": [2.03, 2.13, 2.19, 2.24], "C2–Ru(s)": [2.31], "C4–Ru(s)": [2.3], "C6–Ru(s)": [2.07, 2.26], "O7–Ru(s)": [2.11, 2.15]}, "own_bonds_Å": {"C1–C2": 1.44, "C2–H3": 1.09, "C2–C4": 1.41, "C4–H5": 1.09, "C4–C6": 1.44, "C6–O7": 1.35}, "bader_charge_e": -1.23, "bader_charges_e": {"C1": -0.55, "C2": -0.07, "H3": 0.07, "C4": -0.07, "H5": 0.08, "C6": 0.33, "O7": -1.03}, "work_function_eV": {"clean": 5.2, "with_it": 4.67}, "d_band_centre_of_the_bonded_atoms_when_clean_eV": -1.38, "largest_move_of_a_slab_atom_Å": 0.18, "wavenumbers_cm-1": "213 219 254 289 357 369 415 437 469 574 711 795 867 1016 1079 1128 1187 1341 1369 3051 3086", "poses_and_their_eV_above_it_on_the_structures_mesh": [["C to 4 Ru; C to 1 Ru (×2); C to 2 Ru; O to 2 Ru", 0.0], ["C to 4 Ru; C to 1 Ru (×2); C to 3 Ru; O to 1 Ru", 0.03], ["C to 4 Ru; C to 2 Ru; O to 2 Ru", 0.18], ["C to 4 Ru; C to 1 Ru; O to 1 Ru", 0.23]], "structure_Å": "C1 0.00 0.00 0.90; C2 -0.73 0.43 2.06; H3 -1.28 -0.25 2.71; C4 -0.72 1.83 2.29; H5 -1.29 2.32 3.08; C6 0.08 2.57 1.36; O7 0.08 3.91 1.46; Ru(s) 1.21 -1.18 -0.23; Ru(s) 1.15 1.56 -0.12; Ru(s) -1.50 1.49 0.16; Ru(s) -1.47 -1.26 0.01; Ru(s) 1.22 4.27 -0.28; Ru(s) -1.52 4.29 0.07"}, "run_times": ["a search for a fragment's poses with the learned potential PET-MAD (63 atoms): 388 s on 16 vCPUs (Intel Xeon).", "relaxations with a learned potential, and not DFT (63 atoms): 19 s on one shared H100.", "rev-vdW-DF2 relaxation of a slab, 6 runs (56 to 63 atoms): 27 to 238 s each on 16 vCPUs (AMD EPYC, Intel Xeon).", "rev-vdW-DF2 single point on a slab, with a search for lower electronic states, 3 runs (56 to 63 atoms): 19 to 218 s each on 16 vCPUs (AMD EPYC).", "r²SCAN+rVV10 single point on a slab, with a search for lower electronic states, 2 runs (56 to 63 atoms): 134 to 198 s each on 16 vCPUs (AMD EPYC).", "optB88-vdW single point on a slab, with a search for lower electronic states, 2 runs (56 to 63 atoms): 33 to 45 s each on 16 vCPUs (AMD EPYC).", "RPBE single point on a slab, with a search for lower electronic states, 2 runs (56 to 63 atoms): 65 to 69 s each on 16 vCPUs (Intel Xeon).", "rev-vdW-DF2 force constants of an adsorbate by finite differences in the DFT code, 2 runs (63 atoms): 226 to 1,020 s each on 16 vCPUs (AMD EPYC, Intel Xeon)."]}